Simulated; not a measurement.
{"formula": "Rh2Ga13", "space_group": "P-1", "property": "orbital make-up of the electronic states", "method": {"name": "r²SCAN, with Löwdin's projections of the states", "program": "our DFT code", "known_error": "In our tests on 61 crystals, our DFT code and VASP agreed within 0.05 eV on a centre and 1 point on a share nine times in ten, but another choice of orbitals often changes a share by 10 to 60% of itself, and typically moves a centre by 0.1 eV, or by 0.3 for an early metal's d and 0.7 for a metal's p."}, "notes": ["Our DFT code projects the states on free atoms' orbitals, made orthogonal by Löwdin's method, and our own script averages over energy, so counts and shares are approximate.", "A shell's centre is the mean energy of the middle 80% of its filled states, over all its element's atoms, and its marks are the means around their 10% and 90% points. Its count includes its share of the bonds, so a formally empty shell has one too.", "Energies are from the Fermi level, and states are counted down to −12 eV, or −17 for Ga 4s and Ga 4p. A shell may have gaps between its marks, so its centre is a mean and needn't be a level. Weight in a distant band can pull a mark far out, and the centre too.", "Densities of states are of both spins, and are converged to about 5%, except beside narrow peaks and in dips. Those at the Fermi level are averaged over about 0.1 eV, so beside a steep edge they take in its tail.", "The rest of the states lies in shells that aren't named, such as most elements' outer s, or in no orbital, as between the atoms. Most metals' empty p shells aren't projected on, so their neighbours' counts and shares take in part of that weight."], "structure": {"cell": {"a": 5.235, "b": 6.625, "c": 7.8, "alpha": 76.08, "beta": 83.28, "gamma": 90.37}, "sites": [["Rh", "2i", 0.212, 0.0838, 0.6914], ["Ga", "1a", 0, 0, 0], ["Ga", "2i", 0.0326, 0.207, 0.3956], ["Ga", "2i", 0.2219, 0.4643, 0.0993], ["Ga", "2i", 0.2597, 0.7811, 0.2716], ["Ga", "2i", 0.2515, 0.4341, 0.7545], ["Ga", "2i", 0.4636, 0.7808, 0.5783], ["Ga", "2i", 0.4574, 0.838, 0.9149]], "relaxed_in": "r²SCAN", "starting_structure": "a calculated one from the Alexandria database"}, "values": {"filled_shells": {"Rh 4d": {"electrons_per_atom": 8.4, "centre_eV": -3.18, "lower_mark_eV": -5.2, "upper_mark_eV": -1.5}, "Ga 4s": {"electrons_per_atom": 1.1, "centre_eV": -6.23, "lower_mark_eV": -10.3, "upper_mark_eV": -1.7}, "Ga 4p": {"electrons_per_atom": 1.9, "centre_eV": -4.19, "lower_mark_eV": -9.2, "upper_mark_eV": -0.9}}, "states_at_the_fermi_level_per_eV_per_atom": 0.23, "mean_states_per_eV_per_atom_in_ranges_from_the_fermi_level": {"−1.5 to 0 eV": 0.34, "−0.3 to 0 eV": 0.23, "0 to 0.3 eV": 0.27, "0 to 1.5 eV": 0.35}, "shares_at_the_fermi_level_percent": {"Ga 4p": 58, "Ga 4s": 23, "Rh 4d": 17, "the rest": 3}, "states_at_the_fermi_level_per_eV_per_atom_of_its_element": {"Rh 4d": 0.29, "Ga 4s": 0.06, "Ga 4p": 0.15}}, "ground_state": {"method": "r²SCAN", "program": "our DFT code", "energy_above_hull_meV_per_atom": 92, "magnetic_order": "none"}, "notes_on_the_results": {"notes": ["Within 1.5 eV of the Fermi level the density of states, per eV and atom and averaged over about 0.1 eV, is highest (0.44) at the lower end of that range. Within 1.5 eV of the Fermi level it is lowest (0.22) at −0.05 eV."]}, "run_times": {"this_property": ["Our DFT code, r²SCAN single point with density of states (15 atoms, 210 k-points, 1,170-point k-mesh for the density of states): 2.8 min on 16 vCPUs (Intel Xeon)."]}}